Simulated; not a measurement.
{"formula": "CuGaTeS", "space_group": "I2_12_12_1", "property": "piezoelectric response", "method": {"name": "r²SCAN, from the Berry phases and stresses of strained cells, the Born charges and the vibrations at Γ, at 0 K", "program": "dft", "known_error": "In our tests of r²SCAN on three crystals like wurtzite, d₃₃ was 2 to 20% from the measured one, and a soft crystal's coefficients, or those whose electrons' and atoms' parts largely cancel, can be much further off."}, "notes": ["The coefficients are the independent ones of one domain, in Voigt's notation, with x along a and y in the plane of a and b. e is for a held strain, and d for a free crystal. Both change sign in the inverted crystal.", "The values leave out spin–orbit coupling.", "The remaining notes are on the crystal's structure and ground state.", "r²SCAN puts Cu's and Ag's filled d levels too high, so such a compound's gap is typically 0.6 to 1.1 eV too narrow, and can close."], "caution": "Some of these results are doubtful; see the notes after them.", "structure": {"cell": {"a": 5.652, "b": 5.713, "c": 11.261}, "sites": [["Cu", "4c", 0, 0.25, 0.0992], ["Ga", "4c", 0, 0.25, 0.6142], ["Te", "4a", 0.2303, 0, 0.25], ["S", "4b", 0.25, 0.5079, 0]], "relaxed_in": "r²SCAN", "starting_structure": "a calculated one from the Open Quantum Materials Database"}, "values": {"largest_longitudinal_e_C_per_m2": 0.07, "largest_longitudinal_d_pC_per_N": 0.8, "largest_shear_d_pC_per_N": 2.1, "size_of_hydrostatic_d_pC_per_N": 0.0, "largest_longitudinal_g_mV_m_per_N": 7.6, "largest_thickness_coupling_k2_percent": 0.0, "largest_shear_thickness_coupling_k2_percent": 0.1, "largest_clamped_film_e31f_C_per_m2": 0.09, "largest_harvesting_figure_GPa": 0.07, "e_C_per_m2": {"e14": 0.04, "e25": 0.09, "e36": 0.05}, "d_pC_per_N": {"d14": 1.0, "d25": 2.1, "d36": 1.2}, "elastic_constants_GPa": {"C11": 92.7, "C12": 54.6, "C13": 52.1, "C22": 92.5, "C23": 53.7, "C33": 93.9, "C44": 42.3, "C55": 40.1, "C66": 45.7}}, "ground_state": {"method": "r²SCAN", "program": "dft", "energy_above_hull_meV_per_atom": 66, "magnetic_order": "none"}, "notes_on_the_results": {"notes": ["The longitudinal e is largest in size along (x, y, z) = (0.58, 0.58, 0.58), at +0.07 C/m². Of that, +0.73 comes from the electrons with the atoms held, and −0.66 from the atoms' shifts.", "A plate's most nearly longitudinal thickness vibration has a coupling k² of under 0.1%, however the plate is cut. A shear thickness vibration's k² is up to 0.1%, with the normal along (x, y, z) = (0.00, 0.70, 0.71). Its motion is along (x, y, z) = (1.00, 0.00, 0.00), with an e of 0.07 C/m² in size and a stiffness at zero field of 42.8 GPa. The static permittivity along that normal is 12.2.", "In a film that its substrate holds in the plane, the transverse coefficient e₃₁,f, which is the charge on its faces for a stretch in the plane, is up to 0.09 C/m² in size, with the film's normal along b. With that normal, e₃₁,f is −0.09 C/m² for a stretch along (x, y, z) = (0.71, 0.00, −0.71), against +0.09 for one across that. Of the −0.09, −0.65 comes from the electrons with the atoms held, and +0.56 from the atoms' shifts. The harvesting figure e₃₁,f²/ε is up to 0.07 GPa, with the normal along b, where the film's relative permittivity is 11.8.", "In size, the largest longitudinal d is 0.8 pC/N, along (x, y, z) = (0.58, 0.58, 0.58). The largest voltage coefficient g of a plate with electrodes on its faces, which is d over the free crystal's permittivity, both along its normal, is 7.6 mV m/N, along (x, y, z) = (0.58, 0.58, 0.57). The largest shear coefficient of any cut is 2.1 pC/N in size, with the field along b, and the shear in the plane normal to the field. The crystal isn't polar, so an equal pressure on all sides gives no polarisation.", "No total e here reaches 0.1 C/m², and two programs' values can differ by 0.02 C/m², so e and the figures that follow from it are rough."]}, "run_times": {"this_property": ["r²SCAN DFPT Γ-point phonons, permittivity and Born charges with their ground state (8 atoms, 200 k-points, further k-points of its own for the field's response): 83 s on 16 vCPUs (AMD EPYC).", "r²SCAN single point with Berry-phase polarisation (8 atoms, 8×8×8 k-mesh): 36 s on 4 vCPUs (AMD EPYC).", "r²SCAN single point with Berry-phase polarisation, 6 runs (8 atoms, 8×8×8 k-mesh): 14 to 20 s each on 16 vCPUs (AMD EPYC), summing to 1.7 min.", "Together these used 52 vCPU-minutes."]}}